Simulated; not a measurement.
{"series": "Loss of SMe from Zn(SMe)Z as a radical, in the gas", "what_changes": "the ligand Z, which stays", "about": "These values are gathered from the members' own records, and the series may have further members that aren't given here. A pair of members is compared in the methods that have both. The methods disagree on it if two put it in opposite orders, each by more than any stated margin, and it's otherwise too close to tell if one is within that margin. Signs are counted likewise. A percentage is null where the mean size is within the margin. Agreement between methods doesn't show that they're right.", "quantities": [{"quantity": "the reaction's enthalpy at 298 K, in kJ/mol", "methods_and_checks": ["Single points, in Gaussian bases, on PBE0-D3(BJ) structures, with shared vibrational and spin–orbit terms. CCSD(T) is in a triple-zeta basis, with MP2's correction to quadruple zeta. A member may never have been made. The check that follows covers only the members that are marked as within it. On 36 measured main-group bond enthalpies (nearly all to H, halogens or alkyls, and none of them to Ga or In), ωB97M-V is off by a mean of 10 kJ/mol (3.1%), and passes the marks that were set beforehand."], "members": [{"member": "ZnH(SMe) (Z = H)", "ωB97M-V": 327.5, "PBE0-D3(BJ)": 318.5, "r²SCAN-D4": 318.5, "ωB97M(2)": 331.0, "CCSD(T)": 336.9}, {"member": "ZnMe(SMe) (Z = Me)", "ωB97M-V": 327.6, "PBE0-D3(BJ)": 319.1, "r²SCAN-D4": 318.9, "ωB97M(2)": 332.1, "CCSD(T)": 337.0}, {"member": "ZnCl(SMe) (Z = Cl)", "ωB97M-V": 317.5, "PBE0-D3(BJ)": 309.2, "r²SCAN-D4": 309.4, "ωB97M(2)": 320.2, "CCSD(T)": 327.0}, {"member": "Zn(SMe)2 (Z = SMe, methanethiolato)", "ωB97M-V": 317.6, "PBE0-D3(BJ)": 309.0, "r²SCAN-D4": 309.6, "ωB97M(2)": 322.2, "CCSD(T)": 327.6}], "agreement": {"margin": 4.0, "all methods": {"on_each_member's_sign": {"agree": 4, "disagree": 0}, "on_each_pair's_order": {"agree": 4, "disagree": 0, "too_close_to_tell": 2}}, "PBE0-D3(BJ) against ωB97M-V": {"on_each_member's_sign": {"agree": 4, "disagree": 0}, "on_each_pair's_order": {"agree": 4, "disagree": 0, "too_close_to_tell": 2}, "mean_difference": -8.6, "mean_absolute_difference_as_percent_of_the_mean_size": 2.7, "mean_absolute_difference_in_changes_between_members_as_percent_of_their_mean_size": 5.5}, "r²SCAN-D4 against ωB97M-V": {"on_each_member's_sign": {"agree": 4, "disagree": 0}, "on_each_pair's_order": {"agree": 4, "disagree": 0, "too_close_to_tell": 2}, "mean_difference": -8.45, "mean_absolute_difference_as_percent_of_the_mean_size": 2.6, "mean_absolute_difference_in_changes_between_members_as_percent_of_their_mean_size": 9.0}, "ωB97M(2) against ωB97M-V": {"on_each_member's_sign": {"agree": 4, "disagree": 0}, "on_each_pair's_order": {"agree": 4, "disagree": 0, "too_close_to_tell": 2}, "mean_difference": 3.82, "mean_absolute_difference_as_percent_of_the_mean_size": 1.2, "mean_absolute_difference_in_changes_between_members_as_percent_of_their_mean_size": 16.7}, "CCSD(T) against ωB97M-V": {"on_each_member's_sign": {"agree": 4, "disagree": 0}, "on_each_pair's_order": {"agree": 4, "disagree": 0, "too_close_to_tell": 2}, "mean_difference": 9.57, "mean_absolute_difference_as_percent_of_the_mean_size": 3.0, "mean_absolute_difference_in_changes_between_members_as_percent_of_their_mean_size": 4.7}}}, {"quantity": "the length of the bond that breaks, in Å", "methods_and_checks": ["Relaxed in PBE0-D3(BJ), in the DFT code. On 33 measured gas-phase bond lengths, PBE0-D3(BJ) is off by a mean of 0.009 Å (0.5%), and passes the marks that were set beforehand."], "members": [{"member": "ZnH(SMe) (Z = H)", "PBE0-D3(BJ)": 2.151}, {"member": "ZnMe(SMe) (Z = Me)", "PBE0-D3(BJ)": 2.155}, {"member": "ZnCl(SMe) (Z = Cl)", "PBE0-D3(BJ)": 2.133}, {"member": "Zn(SMe)2 (Z = SMe, methanethiolato)", "PBE0-D3(BJ)": 2.143}]}]}